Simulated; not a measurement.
{"formula": "PbInS2Cl", "space_group": "P2_1/m", "property": "band gap", "method": {"name": "HSE06, without phonons or spin–orbit coupling, but for the values that name the coupling", "program": "dft", "known_error": "In our tests on 150 semiconductors to which it gave 1 to 4 eV, HSE06 missed the measured gap by 0.3 eV on average, and was up to about 1 eV too narrow in ionic ones."}, "notes": ["HSE06's band edges were sought on its k-mesh, at points where the ground state's bands lie at or near their edges, and where its own levels pointed to a narrower gap. So a place that symmetry doesn't fix is usually taken from those bands, and is only rough.", "The change that spin–orbit coupling makes to the gap is from HSE06 made self-consistent with it.", "In our tests on five halides of Tl or Pb, HSE06's gap with the coupling was 0.4 to 1.0 eV narrower than the measured one.", "Coordinates of k are in the reciprocal axes of the conventional cell."], "caution": "The crystal's structure or ground state is in some doubt; see the notes after the results.", "values": {"band_gap_eV": 2.31, "gap_type": "indirect", "valence_top_at": "near k = (0.03, 0.37, −0.46)", "conduction_bottom_at": "near k = (0.29, 0, −0.06)", "least_direct_gap_eV": 2.62, "least_direct_gap_at": "near k = (0.29, 0, −0.06)", "band_gap_with_spin_orbit_eV": 2.24, "least_direct_gap_with_spin_orbit_eV": 2.54}, "structure": {"cell": {"a": 6.105, "b": 5.533, "c": 8, "beta": 83.14}, "sites": [["Pb", "2e", 0.2611, 0.25, 0.0897], ["In", "2e", 0.0853, 0.25, 0.6429], ["S", "2e", 0.885, 0.25, 0.9281], ["S", "2e", 0.9447, 0.25, 0.3694], ["Cl", "2e", 0.4703, 0.25, 0.6902]], "relaxed_in": "r²SCAN+rVV10", "starting_structure": "a calculated one from the Alexandria database"}, "ground_state": {"method": "r²SCAN+rVV10", "program": "dft", "energy_above_hull_meV_per_atom": 99, "band_gap_eV": 1.79, "band_gap_with_spin_orbit_eV": 1.74, "magnetic_order": "none"}, "notes_on_the_results": {"notes": ["The remaining notes are on the crystal's structure and ground state.", "The crystal's relaxation moved far from the starting structure."]}, "run_times": {"this_property": ["HSE06 single point with band energies, 2 runs (10 atoms): 6 s (18 k-points, bands at 2 k-points) and 9 s (40 k-points, bands at 8 k-points) on 16 vCPUs (AMD EPYC).", "HSE06+SOC single point with band energies (10 atoms, 18 k-points, bands at 2 k-points): 67 s on 16 vCPUs (Intel Xeon).", "Together these used 22 vCPU-minutes."]}}